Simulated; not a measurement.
{"formula": "AgInZrTe3", "space_group": "P2_1/m", "property": "band gap", "method": {"name": "HSE06, without phonons or spin–orbit coupling, but for the values that name the coupling", "program": "dft", "known_error": "In our tests on nine compounds of Cu with an early transition metal, HSE06 was usually too wide, by 0.3 eV on average, and in two such oxides of Ag it was within 0.25."}, "notes": ["HSE06's band edges were sought on its k-mesh, at points where the ground state's bands lie at or near their edges, and where its own levels pointed to a narrower gap. So a place that symmetry doesn't fix is usually taken from those bands, and is only rough.", "The change that spin–orbit coupling makes to the gap is from HSE06 made self-consistent with it.", "Coordinates of k are in the reciprocal axes of the conventional cell."], "values": {"band_gap_eV": 0.22, "gap_type": "indirect", "valence_top_at": "zone-boundary point k = (0.5, 0, −0.5)", "conduction_bottom_at": "near k = (0.34, 0, −0.04)", "least_direct_gap_eV": 0.33, "least_direct_gap_at": "zone-boundary point k = (0.5, 0, −0.5)", "band_gap_with_spin_orbit_eV": 0.2, "least_direct_gap_with_spin_orbit_eV": 0.31}, "structure": {"cell": {"a": 8.839, "b": 4.147, "c": 10.005, "beta": 107.73}, "sites": [["Ag", "2e", 0.0787, 0.25, 0.0968], ["In", "2e", 0.2242, 0.25, 0.7583], ["Zr", "2e", 0.6932, 0.25, 0.672], ["Te", "2e", 0.096, 0.25, 0.3766], ["Te", "2e", 0.5526, 0.25, 0.3589], ["Te", "2e", 0.7337, 0.25, 0.9659]], "relaxed_in": "r²SCAN+rVV10", "starting_structure": "a calculated one from the Alexandria database"}, "ground_state": {"method": "r²SCAN+rVV10", "program": "dft", "energy_above_hull_meV_per_atom": 66, "band_gap_eV": 0.07, "band_gap_with_spin_orbit_eV": 0.07, "magnetic_order": "none"}, "notes_on_the_results": {"notes": ["At their nearest, the two edges' k-points lie 0.29 Å⁻¹ apart.", "The coupling changes the ground state's gap, and its direct gaps on average, by so little that the bands are taken not to be inverted by it."]}, "run_times": {"this_property": ["HSE06 single point with band energies, 10 runs (12 atoms): from 32 s (12 k-points, bands at 9 k-points) to 53 s (48 k-points, bands at 7 k-points) on 16 vCPUs (AMD EPYC), summing to 6.9 min.", "HSE06 single point, 3 runs (12 atoms): from 41 s (12 k-points) to 2.5 min (48 k-points) on 16 vCPUs (AMD EPYC), summing to 4.6 min.", "HSE06+SOC single point with band energies, 4 runs (12 atoms, 30 k-points): from 7.4 min (bands at 4 k-points) to 13 min (bands at 21 k-points) on 16 vCPUs (AMD EPYC), summing to 38 min.", "Together these used 13 vCPU-hours."]}}